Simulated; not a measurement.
{"formula": "Na2Zn2Si2O7", "space_group": "Ama2", "property": "spin–orbit splittings at the band edges", "method": {"name": "r²SCAN with spin–orbit coupling", "program": "dft", "known_error": "In our tests on 11 semiconductors with no atom heavier than tellurium, r²SCAN's split-off energies were typically 5% under the measured ones (in Carrier and Wei, arXiv:cond-mat/0403409), while its gaps are usually too narrow, and its spin splittings have had only one test against measurement (Sakano et al., arXiv:1205.3005)."}, "notes": ["The bands, and so the gap, were made self-consistent with spin–orbit coupling, with no atom moved.", "Coordinates of k are in the reciprocal axes of the conventional cell.", "The remaining notes are on the crystal's structure and ground state.", "The gap in r²SCAN is typically 20 to 30% too narrow, by our tests."], "values": {"r²SCAN_gap_without_the_coupling_eV": 4.06, "r²SCAN_gap_with_the_coupling_eV": 4.06, "valence_top_at": "near k = (0, 0, 0.63)", "conduction_bottom_at": "Γ", "valence_spin_splitting_meV": 0, "conduction_spin_splitting_meV": 0, "conduction_spin_splitting_coefficient_α_eV_Å": "under 0.05"}, "structure": {"cell": {"a": 13.634, "b": 9.2, "c": 5.089}, "sites": [["Na", "4a", 0, 0, 0], ["Na", "4b", 0.25, 0.0361, 0.0139], ["Zn", "8c", 0.0801, 0.2141, 0.5474], ["Si", "8c", 0.1403, 0.3787, 0.0407], ["O", "4b", 0.25, 0.312, 0.1173], ["O", "8c", 0.0625, 0.2636, 0.1735], ["O", "8c", 0.1271, 0.3875, 0.7266], ["O", "8c", 0.1285, 0.036, 0.6785]], "relaxed_in": "r²SCAN", "starting_structure": "a calculated one from the Materials Project"}, "ground_state": {"method": "r²SCAN", "program": "dft", "energy_above_hull_meV_per_atom": 0, "magnetic_order": "none"}, "notes_on_the_results": {"notes": ["Without the coupling, neither edge is a threefold level that lies clear of the other bands, so no split-off energy is given.", "Spins at the valence edge: the band's two branches lie within 1 meV of each other. The edge is a valley away from the k-points at which time reversal makes them meet, so it has no linear coefficient.", "Spins at the conduction edge: the band's two branches lie within 1 meV of each other. Near Γ they have no splitting that is linear in k, or one with a coefficient under 0.05 eV Å."]}, "run_times": {"this_property": ["r²SCAN+SOC single point with band energies (26 atoms, 30 k-points, with a search for the band edges over many further k-points): 90 s on 16 vCPUs (AMD EPYC)."]}}